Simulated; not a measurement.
{"formula": "La2MgRh4Si3", "space_group": "P-4m2", "property": "orbital make-up of the electronic states", "method": {"name": "r²SCAN, with Löwdin's projections of the states", "program": "our DFT code", "known_error": "In our tests on 61 crystals, our DFT code and VASP agreed within 0.05 eV on a centre and 1 point on a share nine times in ten, but another choice of orbitals often changes a share by 10 to 60% of itself, and typically moves a centre by 0.1 eV, or by 0.3 for an early metal's d and 0.7 for a metal's p."}, "notes": ["Our DFT code projects the states on free atoms' orbitals, made orthogonal by Löwdin's method, and our own script averages over energy, so counts and shares are approximate.", "A shell's centre is the mean energy of the middle 80% of its filled states, over all its element's atoms, and its marks are the means around their 10% and 90% points. Its count includes its share of the bonds, so a formally empty shell has one too.", "Energies are from the Fermi level, and states are counted down to −12 eV, or −17 for La 5d and Si 3p. A shell may have gaps between its marks, so its centre is a mean and needn't be a level. Weight in a distant band can pull a mark far out, and the centre too.", "Densities of states are of both spins, and are converged to about 5%, except beside narrow peaks and in dips. Those at the Fermi level are averaged over about 0.1 eV, so beside a steep edge they take in its tail.", "The rest of the states lies in shells that aren't named, such as most elements' outer s, or in no orbital, as between the atoms. Most metals' empty p shells aren't projected on, so their neighbours' counts and shares take in part of that weight.", "The d shell of La is wide enough to take in part of the neighbours' states, so its weight in the filled states and at the Fermi level can be too high.", "The f shell of La is empty in the free atom, so its count is mixed in from other states, and its weight in the filled states and at the Fermi level depends much on the projection."], "values": {"filled_shells": {"La 5d": {"electrons_per_atom": 2.2, "centre_eV": -2.78, "lower_mark_eV": -7.1, "upper_mark_eV": -0.3}, "La 4f": {"electrons_per_atom": 0.2, "centre_eV": -2.08, "lower_mark_eV": -4.7, "upper_mark_eV": -0.3}, "Rh 4d": {"electrons_per_atom": 8.4, "centre_eV": -2.94, "lower_mark_eV": -4.8, "upper_mark_eV": -1.5}, "Si 3p": {"electrons_per_atom": 2.8, "centre_eV": -3.52, "lower_mark_eV": -5.4, "upper_mark_eV": -0.7}}, "states_at_the_fermi_level_per_eV_per_atom": 0.71, "mean_states_per_eV_per_atom_in_ranges_from_the_fermi_level": {"−1.5 to 0 eV": 0.46, "−0.3 to 0 eV": 0.55, "0 to 0.3 eV": 0.62, "0 to 1.5 eV": 0.57}, "shares_at_the_fermi_level_percent": {"Rh 4d": 29, "La 5d": 29, "Si 3p": 27, "La 4f": 3, "the rest": 12}, "states_at_the_fermi_level_per_eV_per_atom_of_its_element": {"La 5d": 1.03, "La 4f": 0.11, "Rh 4d": 0.52, "Si 3p": 0.65}}, "structure": {"cell": {"a": 4.172, "c": 10.353}, "sites": [["La", "2g", 0, 0.5, 0.2512], ["Mg", "1a", 0, 0, 0], ["Rh", "1c", 0.5, 0.5, 0.5], ["Rh", "1d", 0, 0, 0.5], ["Rh", "2g", 0, 0.5, 0.8571], ["Si", "1b", 0.5, 0.5, 0], ["Si", "2g", 0, 0.5, 0.62]], "relaxed_in": "r²SCAN", "starting_structure": "a calculated one from the Alexandria database"}, "ground_state": {"method": "r²SCAN", "program": "our DFT code", "energy_above_hull_meV_per_atom": 11, "magnetic_order": "none"}, "notes_on_the_results": {"notes": ["Within 1.5 eV of the Fermi level the density of states, per eV and atom and averaged over about 0.1 eV, is highest (0.78) at +0.85 eV. It stays above half of that from −0.88 to +1.33 eV. Within 1.5 eV of the Fermi level it is lowest (0.37) at −0.95 eV."]}, "run_times": {"this_property": ["Our DFT code, r²SCAN single point with density of states (10 atoms, 324 k-points, 1,792-point k-mesh for the density of states): 29 s on 16 vCPUs (AMD EPYC)."]}}